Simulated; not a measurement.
{"formula": "K3Sb4O10(BO3)", "space_group": "P-1", "property": "relaxed structure and formation energy", "method": {"name": "r²SCAN", "program": "dft", "known_error": "On oxides and halides in our tests, it missed measured formation enthalpies by 0.07 eV per atom and volumes by 1% on average. Its competing phases and elements may have used any of our builds. Put on one zero, their energies agreed within 0.13 meV per atom in nine of ten, but about one magnetic run in fifty ended in another state."}, "notes": ["A learned potential took the relaxation's first steps, and DFT finished it. No distortion of lower symmetry was looked for, except any that an order of spins or orbitals brings, so the crystal may be unstable against one.", "The values with spin–orbit coupling rest on a further run, with no atom moved. All the others leave it out.", "The hull is built from a list of measured and predicted phases of these elements, in the same method. Most of those were relaxed by a learned potential and then loosely by DFT, which in a few left the potential's cell as it was.", "A label such as K1 counts that element's sites, in the structure's order.", "The formation energy is relative to bcc K, rhombohedral Sb, α-rhombohedral B and O₂ molecules.", "Our list of phases has no other structure of this formula, so none was compared.", "The gap in r²SCAN is typically 20 to 30% too narrow, by our tests."], "structure": {"cell": {"a": 7.147, "b": 7.25, "c": 13.294, "alpha": 82.13, "beta": 79.99, "gamma": 62.93}, "sites": [["K", "2i", 0.1164, 0.0831, 0.0596], ["K", "2i", 0.2875, 0.2899, 0.8056], ["K", "2i", 0.3063, 0.2807, 0.5305], ["Sb", "2i", 0.1648, 0.7075, 0.2911], ["Sb", "2i", 0.1703, 0.2042, 0.2934], ["Sb", "2i", 0.3159, 0.8105, 0.7134], ["Sb", "2i", 0.4222, 0.4314, 0.1051], ["B", "2i", 0.1591, 0.7699, 0.5232], ["O", "2i", 0.0512, 0.1503, 0.4356], ["O", "2i", 0.0655, 0.4922, 0.3319], ["O", "2i", 0.0997, 0.7138, 0.7601], ["O", "2i", 0.1348, 0.1043, 0.6923], ["O", "2i", 0.1626, 0.6909, 0.14], ["O", "2i", 0.228, 0.6799, 0.4311], ["O", "2i", 0.2635, 0.2711, 0.15], ["O", "2i", 0.2712, 0.9164, 0.2534], ["O", "2i", 0.3224, 0.7493, 0.5729], ["O", "2i", 0.321, 0.8282, 0.8631], ["O", "2i", 0.4119, 0.4111, 0.9608], ["O", "2i", 0.4491, 0.1151, 0.34], ["O", "2i", 0.4651, 0.4846, 0.2492]], "relaxed_in": "r²SCAN", "before_relaxation": {"source": "a measured one from the Crystallography Open Database", "space_group": "P-1", "cell": {"a": 7.133, "b": 7.232, "c": 13.259, "alpha": 82, "beta": 80.23, "gamma": 62.92}, "sites": [["K", "2i", 0.0993, 0.1047, 0.0548], ["K", "2i", 0.2939, 0.2821, 0.8065], ["K", "2i", 0.3095, 0.2802, 0.5326], ["Sb", "2i", 0.163, 0.7098, 0.2905], ["Sb", "2i", 0.168, 0.2061, 0.2932], ["Sb", "2i", 0.318, 0.8088, 0.7128], ["Sb", "2i", 0.4196, 0.4335, 0.1051], ["B", "2i", 0.1591, 0.7697, 0.5228], ["O", "2i", 0.0521, 0.1494, 0.4355], ["O", "2i", 0.0649, 0.4931, 0.3306], ["O", "2i", 0.103, 0.7107, 0.7589], ["O", "2i", 0.136, 0.1016, 0.6925], ["O", "2i", 0.1613, 0.6949, 0.1391], ["O", "2i", 0.2267, 0.6808, 0.4307], ["O", "2i", 0.2583, 0.2753, 0.15], ["O", "2i", 0.2694, 0.9181, 0.2537], ["O", "2i", 0.3233, 0.7489, 0.5727], ["O", "2i", 0.3257, 0.827, 0.8625], ["O", "2i", 0.4076, 0.4154, 0.9609], ["O", "2i", 0.448, 0.1164, 0.34], ["O", "2i", 0.4633, 0.4863, 0.2491]]}}, "values": {"formation_energy_eV_per_atom": -1.852, "energy_above_hull_meV_per_atom": 0, "cohesive_energy_eV_per_atom": 4.51, "band_gap_eV": 2.88, "gap_is_direct": false, "least_direct_gap_eV": 2.98, "density_g_per_cm3": 4.54, "volume_Å3_per_atom": 14.35, "magnetic_order": "none", "formation_energy_with_spin_orbit_eV_per_atom": -1.844, "band_gap_with_spin_orbit_eV": 2.89, "least_direct_gap_with_spin_orbit_eV": 2.99, "dimensions_of_bonding": 3, "is_polar": false, "nearest_neighbours_Å": {"B–O": 1.37, "Sb–O": 1.94, "K–O": 2.57}, "neighbours": {"K1": "7 O at 2.57 to 3.37 Å and 1 K at 3.16 Å [1 more O at 3.64 Å]", "K2": "8 O at 2.76 to 3.24 Å [1 more O at 3.34 Å]", "K3": "8 O at 2.70 to 3.22 Å [3 more O at 3.57 to 3.65 Å]", "Sb1, Sb2, Sb3 and Sb4": "6 O at 1.94 to 2.10 Å [SbO₆ octahedron, angles 78 to 103°]", "B": "3 O (1 at 1.37 and 2 at 1.38 Å)", "O1, O6 and O9": "1 B at 1.37 to 1.38 Å, 1 Sb at 1.95 to 2.00 Å (B–O–Sb 127 to 144°) and 1 K at 2.70 to 2.92 Å", "O2": "2 Sb at 1.97 and 1.98 Å (133° apart) and 3 K (1 at 2.88, 1 at 3.06 and 1 at 3.22 Å)", "O3, O4, O8 and O12": "2 Sb at 1.94 to 1.99 Å (129 to 138° apart) and 2 K at 2.74 to 3.06 Å", "O5 and O10": "2 Sb at 1.99 to 2.03 Å (103° apart) and 3 K at 2.79 to 3.37 Å", "O7": "2 Sb at 1.94 and 1.98 Å (126° apart) and 1 K at 2.57 Å", "O11": "2 Sb at 1.96 and 2.02 Å (99° apart) and 1 K at 2.77 Å", "O13": "3 Sb (2 at 2.05 and 1 at 2.10 Å) and 1 K at 2.86 Å"}, "shortest_distances_of_other_pairs_Å": {"Sb–Sb": 3.03, "K–B": 3.2, "K–Sb": 3.47}, "lowest_mixture_of_other_formulas": [{"formula": "KSbO3", "space_group": "Pn-3", "share_of_atoms": 0.476, "formation_energy_eV_per_atom": -1.786, "structure_is_from": "the Materials Project"}, {"formula": "KSb5O13", "space_group": "P2_1/m", "share_of_atoms": 0.302, "formation_energy_eV_per_atom": -1.573, "structure_is_from": "the Materials Project"}, {"formula": "K2SbB3O8", "space_group": "P2_1/c", "share_of_atoms": 0.222, "formation_energy_eV_per_atom": -2.318}], "energy_above_that_mixture_meV_per_atom": -11}, "measured": ["Measured at an unlisted temperature: a = 7.133 Å, b = 7.232 Å, c = 13.259 Å, α = 82.00°, β = 80.23° and γ = 62.92° (Ftini et al., Journal of Chemical Crystallography, 2000; COD 1511200). The relaxed volume is 0.7% larger. In the measured cell, the relaxed fractional coordinates put every atom within 0.17 Å of its measured place.", "Measured: volume 14.25 Å³/atom (diffraction)."], "notes_on_the_results": {"notes": ["Through their 6 O, Sb1 and Sb3 each share an edge with 1 Sb, and corners with 4 Sb (Sb–O–Sb 129 to 144°) and 1 B. Through its 6 O, Sb2 shares corners with 5 Sb (Sb–O–Sb 126 to 133°) and 1 B. Through its 6 O, Sb4 shares edges with 3 Sb, and a corner with 1 Sb (Sb–O–Sb 126°). Through its 3 O, B shares corners with 3 Sb. That count leaves out K.", "The relaxed crystal is itself among the listed phases, one from the Materials Project, and the Materials Project or the COD lists a sample in its space group.", "No moments survive from a start with parallel spins.", "The band gap is indirect, from a point near k = (0.42, 0.17, 0.51) to Γ. The least direct gap lies at Γ. Here k is in the reciprocal axes of the conventional cell."]}, "run_times": {"relaxation_and_ground_state": ["The learned potential PET-MAD, first guess at the structure, which DFT may not use (42 atoms): 13 s on 4 vCPUs (Intel Xeon).", "r²SCAN single point, 3 runs (42 atoms): from 8 s (12 k-points) to 35 s (80 k-points) on 16 vCPUs (AMD EPYC), summing to 56 s.", "r²SCAN relaxation (42 atoms, 18 k-points, 7 steps): 22 s on 16 vCPUs (AMD EPYC).", "r²SCAN single point with band energies, 2 runs (42 atoms, 18 k-points): 19 s (bands at 22 k-points) and 36 s (bands at 89 k-points) on 16 vCPUs (AMD EPYC).", "r²SCAN+SOC single point with band energies (42 atoms, 12 k-points, bands at 12 k-points): 35 s on 16 vCPUs (AMD EPYC).", "Together these used 46 vCPU-minutes."]}}